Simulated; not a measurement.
{"formula": "Na2(H2SeO3)(SeO4)·H2O", "space_group": "Cmc2_1", "property": "piezoelectric response", "method": {"name": "r²SCAN, from the Berry phases and stresses of strained cells, the Born charges and the vibrations at Γ, at 0 K", "program": "dft", "known_error": "In our tests of r²SCAN on three crystals like wurtzite, d₃₃ was 2 to 20% from the measured one, and a soft crystal's coefficients, or those whose electrons' and atoms' parts largely cancel, can be much further off."}, "notes": ["The remaining notes are on the crystal's structure and ground state.", "The gap in r²SCAN is typically 20 to 30% too narrow, by our tests."], "structure": {"cell": {"a": 6.867, "b": 11.119, "c": 9.559}, "sites": [["Na", "8b", 0.2377, 0.1709, 0], ["H", "4a", 0, 0.1733, 0.244], ["H", "4a", 0, 0.3087, 0.2227], ["H", "8b", 0.231, 0.4173, 0.9798], ["Se", "4a", 0, 0.093, 0.6762], ["Se", "4a", 0, 0.4401, 0.8051], ["O", "4a", 0, 0.0988, 0.8466], ["O", "4a", 0, 0.2282, 0.6067], ["O", "4a", 0, 0.2332, 0.1709], ["O", "4a", 0, 0.4243, 0.3763], ["O", "8b", 0.1966, 0.0198, 0.6215], ["O", "8b", 0.1943, 0.3692, 0.8941]], "relaxed_in": "r²SCAN", "starting_structure": "a calculated one from the Materials Project"}, "values": {"largest_longitudinal_e_C_per_m2": null, "largest_longitudinal_d_pC_per_N": null, "largest_shear_d_pC_per_N": null, "size_of_hydrostatic_d_pC_per_N": null, "largest_longitudinal_g_mV_m_per_N": null, "largest_thickness_coupling_k2_percent": null, "largest_shear_thickness_coupling_k2_percent": null, "largest_clamped_film_e31f_C_per_m2": null, "largest_harvesting_figure_GPa": null, "e_C_per_m2": null, "d_pC_per_N": null}, "ground_state": {"method": "r²SCAN", "program": "dft", "energy_above_hull_meV_per_atom": 0, "magnetic_order": "none"}, "notes_on_the_results": {"notes": ["No reliable coefficients were found. A vibration at Γ is imaginary, at 81i cm⁻¹, so in r²SCAN the crystal would distort, unless zero-point motion or heat holds it. The response to a strain is given only at a minimum. That vibration's kinetic energy is 55% O, 28% H and 15% Na. Moving the atoms along the vibration at 81i cm⁻¹ would lower the space group to P2_1."]}, "run_times": {"this_property": ["r²SCAN DFPT Γ-point phonons, permittivity and Born charges with their ground state (32 atoms, 24 k-points, further k-points of its own for the field's response): 57 s on 16 vCPUs (AMD EPYC)."]}}